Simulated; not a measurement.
{"formula": "Hf2ZnAl5", "space_group": "Pbam", "property": "orbital make-up of the electronic states", "method": {"name": "r²SCAN, with Löwdin's projections of the states", "program": "our DFT code", "known_error": "In our tests on 61 crystals, our DFT code and VASP agreed within 0.05 eV on a centre and 1 point on a share nine times in ten, but another choice of orbitals often changes a share by 10 to 60% of itself, and typically moves a centre by 0.1 eV, or by 0.3 for an early metal's d and 0.7 for a metal's p."}, "notes": ["Our DFT code projects the states on free atoms' orbitals, made orthogonal by Löwdin's method, and our own script averages over energy, so counts and shares are approximate.", "A shell's centre is the mean energy of the middle 80% of its filled states, over all its element's atoms, and its marks are the means around their 10% and 90% points. Its count includes its share of the bonds, so a formally empty shell has one too.", "In our tests against measurement (in arXiv:1505.05245 and arXiv:2007.11150), r²SCAN put the d states of Zn and Cd 1.6 to 3.2 eV too high.", "Energies are from the Fermi level, and states are counted down to −17 eV. A shell may have gaps between its marks, so its centre is a mean and needn't be a level. Weight in a distant band can pull a mark far out, and the centre too.", "Densities of states are of both spins, and are converged to about 5%, except beside narrow peaks and in dips. Those at the Fermi level are averaged over about 0.1 eV, so beside a steep edge they take in its tail.", "The rest of the states lies in shells that aren't named, such as most elements' outer s, or in no orbital, as between the atoms. Most metals' empty p shells aren't projected on, so their neighbours' counts and shares take in part of that weight.", "These states are calculated without spin–orbit coupling, which would split Hf 5d."], "structure": {"cell": {"a": 5.713, "b": 11.412, "c": 4.055}, "sites": [["Hf", "4g", 0.2452, 0.373, 0], ["Zn", "2b", 0, 0, 0.5], ["Al", "2d", 0, 0.5, 0.5], ["Al", "4g", 0.2447, 0.1228, 0], ["Al", "4h", 0.0022, 0.7519, 0.5]], "relaxed_in": "r²SCAN", "starting_structure": "a calculated one from the Alexandria database"}, "values": {"filled_shells": {"Hf 5d": {"electrons_per_atom": 3.7, "centre_eV": -2.84, "lower_mark_eV": -6.2, "upper_mark_eV": -0.8}, "Zn 3d": {"electrons_per_atom": 9.9, "centre_eV": -8.0, "lower_mark_eV": -8.2, "upper_mark_eV": -7.7}, "Al 3p": {"electrons_per_atom": 2.2, "centre_eV": -4.17, "lower_mark_eV": -8.3, "upper_mark_eV": -1.4}}, "states_at_the_fermi_level_per_eV_per_atom": 0.28, "mean_states_per_eV_per_atom_in_ranges_from_the_fermi_level": {"−1.5 to 0 eV": 0.26, "−0.3 to 0 eV": 0.24, "0 to 0.3 eV": 0.3, "0 to 1.5 eV": 0.48}, "shares_at_the_fermi_level_percent": {"Hf 5d": 44, "Al 3p": 32, "Zn 3d": 1, "the rest": 24}, "states_at_the_fermi_level_per_eV_per_atom_of_its_element": {"Hf 5d": 0.49, "Zn 3d": 0.012, "Al 3p": 0.14}}, "ground_state": {"method": "r²SCAN", "program": "our DFT code", "energy_above_hull_meV_per_atom": 9, "magnetic_order": "none"}, "notes_on_the_results": {"notes": ["Within 1.5 eV of the Fermi level the density of states, per eV and atom and averaged over about 0.1 eV, is highest (0.70) at the upper end of that range. Within 1.5 eV of the Fermi level it is lowest (0.22) at −0.25 eV."]}, "run_times": {"this_property": ["Our DFT code, r²SCAN single point with density of states (16 atoms, 162 k-points, 1,152-point k-mesh for the density of states): 45 s on 16 vCPUs (AMD EPYC)."]}}